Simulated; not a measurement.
{"formula": "NaPt2Se3", "space_group": "P6_3mc", "property": "dielectric response", "method": {"name": "r²SCAN perturbation theory, at 0 K", "program": "dft", "known_error": "In our tests against measurements, in r²SCAN, electronic permittivities over 5, in transition metals' compounds, were typically 16% too high (12 crystals), and static ones under 20 in those compounds were 13% off (10, mostly measured at room temperature)."}, "notes": ["In our tests on crystals that have gaps under 1.5 eV and no Pb or Bi, the electronic permittivity was up to 40% off.", "The indices and the reflectance, at normal incidence, hold well below the gap and above the vibrations, and the polarisability is by Clausius and Mossotti's relation. A single permittivity is a mean over directions, and the single index and the reflectance follow from the mean electronic permittivity. The principal indices are listed lowest first, and the birefringence is their spread.", "Tensors have x along a and y in the plane of a and b, and a Born tensor is that of the atom at its site's listed position, with a row for each direction of the field. An element's sites are numbered in the structure's order.", "The listed frequencies are harmonic, at Γ and transverse, with each degenerate set given once. Stability away from Γ wasn't calculated.", "The static permittivity is for a cell that keeps its shape, so it leaves out any part from a piezoelectric strain.", "The values leave out spin–orbit coupling.", "The remaining notes are on the crystal's structure and ground state.", "The gap in r²SCAN is typically 20 to 30% too narrow, by our tests.", "With spin–orbit coupling a gap in r²SCAN is usually too narrow, so it needn't be nearer the real one than the gap without."], "caution": "Some of these results are doubtful; see the notes after them.", "structure": {"cell": {"a": 7.418, "c": 11.555}, "sites": [["Na", "2a", 0, 0, 0], ["Na", "2b", "1/3", "2/3", 0.1216], ["Pt", "2b", "1/3", "2/3", 0.8066], ["Pt", "6c", 0.1659, 0.8341, 0.314], ["Se", "6c", 0.16, 0.84, 0.7034], ["Se", "6c", 0.4988, 0.5012, 0.4194]], "relaxed_in": "r²SCAN", "starting_structure": "a calculated one from the Materials Project"}, "values": {"static_permittivity": 14.1, "electronic_permittivity": 10.7, "ionic_permittivity": 3.38, "refractive_index": 3.27, "principal_refractive_indices": [2.392, 3.635, 3.635], "birefringence": 1.243, "reflectance_below_the_gap": 0.283, "electronic_polarisability_Å3_per_formula_unit": 25.1, "static_permittivity_tensor": [[17.1, 0, 0], [0, 17.1, 0], [0, 0, 8.03]], "electronic_permittivity_tensor": [[13.2, 0, 0], [0, 13.2, 0], [0, 0, 5.72]], "born_charges_e": [{"site": "Na1", "mean": 1.46, "tensor": [[1.35, 0, 0], [0, 1.35, 0], [0, 0, 1.7]]}, {"site": "Na2", "mean": 1.37, "tensor": [[1.22, 0, 0], [0, 1.22, 0], [0, 0, 1.67]]}, {"site": "Pt1", "mean": 1.82, "tensor": [[2.92, 0, 0], [0, 2.92, 0], [0, 0, -0.39]]}, {"site": "Pt2", "mean": 0.14, "tensor": [[-0.01, 0.79, 0.9], [0.79, 0.89, -0.52], [0.61, -0.35, -0.47]]}, {"site": "Se1", "mean": -0.93, "tensor": [[-1.46, 0.35, -0.37], [0.35, -1.05, 0.21], [-0.05, 0.03, -0.28]]}, {"site": "Se2", "mean": -0.76, "tensor": [[-1.1, 0.14, 0.01], [0.14, -0.93, -0.01], [-0.31, 0.18, -0.24]]}], "infrared_active_frequencies_cm-1": [66, 83, 90, 95, 106, 119, 134, 156, 158, 170, 176, 197, 201, 211, 212, 219, 223, 223, 226], "permittivity_that_each_adds": [0.47, 0.55, 0.02, 0.6, 0.55, 0.11, 0.27, 0.34, 0.0, 0.05, 0.0, 0.0, 0.03, 0.0, 0.02, 0.0, 0.0, 0.23, 0.13], "other_optical_frequencies_cm-1": [20, 39, 67, 81, 84, 92, 98, 99, 109, 111, 150, 158, 168, 169, 176, 179, 181, 193, 202, 211, 212, 217, 221, 222, 222, 223, 227], "highest_polar_longitudinal_frequency_cm-1": 229}, "ground_state": {"method": "r²SCAN", "program": "dft", "energy_above_hull_meV_per_atom": 0, "magnetic_order": "none"}, "notes_on_the_results": {"notes": ["The k-mesh may be coarse for the vibrations. It wasn't refined further, since a small error in their forces would change the static permittivity by under 4%.", "The least direct gap is only 1.20 eV in r²SCAN, whose gaps are usually too narrow, so the electronic permittivity and the figures that grow with it may be too large. In our tests r²SCAN's ε∞ was 7% above measurement in GaAs, but 29% in Cu₂O, whose band edge has d states.", "Of the 3.38 that the ions add to the mean permittivity, 0.60 comes from the vibration at 95 cm⁻¹ (kinetic energy 68% Na and 30% Pt), 0.55 from that at 83 cm⁻¹ (46% Pt, 32% Na and 22% Se) and 0.55 from that at 106 cm⁻¹ (70% Na and 26% Pt). The lowest vibration that adds 0.1 or more is at 66 cm⁻¹ (58% Pt, 22% Na and 20% Se), and adds 0.47. The polar vibrations' mean frequency, weighted by what each adds and taken over inverse squares, is 98 cm⁻¹.", "The lowest optical vibration's kinetic energy is 62% Pt and 37% Se, and the highest one's 63% Se and 37% Pt.", "The remaining notes are on the crystal's structure and ground state.", "The ground state's band edges weren't searched for again with spin–orbit coupling, so its gap with that may be too wide."]}, "run_times": {"this_property": ["r²SCAN DFPT Γ-point phonons, permittivity and Born charges with their ground state (24 atoms, 75 k-points, further k-points of its own for the field's response): 6.7 min on 16 vCPUs (Intel Xeon)."]}}